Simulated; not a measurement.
{"formula": "C13H13N3OS", "space_group": "P2_1", "property": "relaxed structure and formation energy", "method": {"name": "r²SCAN+rVV10", "program": "dft", "known_error": "On molecular and organic crystals with hydrogen in our tests, none with a Hubbard U, it put 14 formation energies 0.1 eV per atom below their measured enthalpies, and made volumes 5% too small, on average. Its competing phases and elements may have used any of our builds. Put on one zero, their energies agreed within 0.13 meV per atom in nine of ten, but about one magnetic run in fifty ended in another state."}, "notes": ["The hull is built from a list of measured and predicted phases of these elements, in the same method. Most of those were relaxed by a learned potential and then loosely by DFT, which in a few left the potential's cell as it was.", "The formation energy leaves out zero-point energy, which matters with so much hydrogen, and in our tests those of compounds rich in N–H bonds lay 0.06 to 0.19 eV per atom below their measured enthalpies.", "The cohesive energy is relative to free atoms, and not to free molecules.", "An organic compound can lie far above the hull and still keep, since its bonds change only over high barriers.", "The groups are judged by their atoms' distances, and leave out bonds to metals.", "A label such as C1 counts that element's sites, in the structure's order.", "The formation energy is relative to graphite, H₂ molecules, O₂ molecules, N₂ molecules and orthorhombic S₈.", "Our list of phases has no other structure of this formula, so none was compared.", "In a crystal of molecules, the gap in r²SCAN+rVV10 was typically 35 to 45% narrower than by G₀W₀ in our tests."], "values": {"formation_energy_eV_per_atom": -0.08, "energy_above_hull_meV_per_atom": 206, "cohesive_energy_eV_per_atom": 4.95, "band_gap_eV": 2.29, "gap_is_direct": true, "least_direct_gap_eV": 2.29, "density_g_per_cm3": 1.5, "volume_Å3_per_atom": 9.24, "magnetic_order": "none", "covalent_groups_of_non_metals_per_formula_unit": {"C13H13N3OS": 1}, "dimensions_of_bonding": 0, "is_polar": true, "nearest_neighbours_Å": {"H–O": 0.99, "H–N": 1.01, "C–H": 1.08, "C–N": 1.3, "C–O": 1.35, "C–C": 1.37, "C–S": 1.69}, "neighbours": {"C1, C2, C3, C5, C6 and C8": "1 H at 1.08 to 1.09 Å and 2 C at 1.37 to 1.41 Å (C–C–C 119 to 121°)", "C4, C7 and C10": "3 C at 1.40 to 1.44 Å", "C9": "3 H at 1.09 Å and 1 N at 1.44 Å", "C11": "1 O at 1.35 Å and 2 C at 1.40 Å", "C12": "1 H at 1.09 Å, 1 N at 1.30 Å and 1 C at 1.43 Å (N–C–C 122°)", "C13": "2 N at 1.34 and 1.35 Å (117° apart) and 1 S at 1.69 Å", "H1, H2, H3, H4, H5, H6, H7, H8, H9 and H10": "1 C at 1.08 to 1.09 Å", "H11": "1 N at 1.01 Å, facing 1 O at 2.87 Å (N–H···O 126°, beyond van der Waals contact), with 1 N to the side at 2.28 Å (N–H···N 102°)", "H12": "1 O at 0.99 Å, facing 1 N at 1.70 Å (O–H···N 148°)", "H13": "1 N at 1.02 Å, facing 1 S at 2.44 Å (N–H···S 159°)", "O": "1 H at 0.99 Å and 1 C at 1.35 Å", "N1": "1 H at 1.01 Å and 2 C at 1.34 and 1.44 Å (C–N–C 123°)", "N2": "1 C at 1.30 Å and 1 N at 1.36 Å (C–N–N 115°)", "N3": "1 H at 1.02 Å, 1 C at 1.35 Å and 1 N at 1.36 Å (C–N–N 122°)", "S": "1 C at 1.69 Å"}, "lowest_mixture_of_other_formulas": [{"formula": "C", "share_of_atoms": 0.419}, {"formula": "(NH4)2S", "space_group": "Fm-3m", "share_of_atoms": 0.355, "formation_energy_eV_per_atom": -0.377, "structure_is_from": "OQMD"}, {"formula": "NH3·H2O", "space_group": "Pbca", "share_of_atoms": 0.226, "formation_energy_eV_per_atom": -0.675}], "energy_above_that_mixture_meV_per_atom": 206}, "structure": {"cell": {"a": 9.031, "b": 5.103, "c": 12.437, "beta": 91.88}, "sites": [["C", "2a", 0.0224, 0, 0.178], ["C", "2a", 0.0079, 0.4744, 0.7151], ["C", "2a", 0.048, 0.3314, 0.8971], ["C", "2a", 0.1063, 0.2799, 0.6796], ["C", "2a", 0.1346, 0.2521, 0.5691], ["C", "2a", 0.146, 0.1421, 0.8654], ["C", "2a", 0.1782, 0.1087, 0.7557], ["C", "2a", 0.2307, 0.0658, 0.5338], ["C", "2a", 0.266, 0.4737, 0.3147], ["C", "2a", 0.2791, 0.9139, 0.718], ["C", "2a", 0.3039, 0.8978, 0.6075], ["C", "2a", 0.3514, 0.7381, 0.7927], ["C", "2a", 0.4017, 0.7107, 0.1781], ["H", "2a", 0.042, 0.1047, 0.3446], ["H", "2a", 0.0253, 0.3516, 0.9817], ["H", "2a", 0.0993, 0.1481, 0.1514], ["H", "2a", 0.0777, 0.3825, 0.5125], ["H", "2a", 0.1558, 0.5112, 0.2793], ["H", "2a", 0.198, 0.0188, 0.9267], ["H", "2a", 0.2534, 0.0421, 0.4494], ["H", "2a", 0.2635, 0.4839, 0.4019], ["H", "2a", 0.3013, 0.2784, 0.2899], ["H", "2a", 0.3306, 0.7563, 0.878], ["H", "2a", 0.4302, 0.7656, 0.3382], ["H", "2a", 0.4358, 0.6136, 0.6269], ["H", "2a", 0.4751, 0.4421, 0.9201], ["O", "2a", 0.3979, 0.7228, 0.5661], ["N", "2a", 0.3691, 0.6712, 0.2809], ["N", "2a", 0.4403, 0.5548, 0.7619], ["N", "2a", 0.4998, 0.9036, 0.1581], ["S", "2a", 0.3254, 0.5344, 0.0759]], "relaxed_in": "r²SCAN+rVV10", "before_relaxation": {"source": "a measured one from the Crystallography Open Database", "space_group": "P2_1", "cell": {"a": 9.293, "b": 5.161, "c": 12.563, "beta": 91.31}, "sites": [["C", "2a", 0.0123, 0, 0.1774], ["C", "2a", 0.015, 0.4733, 0.7177], ["C", "2a", 0.0582, 0.3369, 0.8963], ["C", "2a", 0.1104, 0.283, 0.6808], ["C", "2a", 0.1365, 0.2527, 0.5712], ["C", "2a", 0.1525, 0.1511, 0.8641], ["C", "2a", 0.182, 0.1168, 0.7548], ["C", "2a", 0.2291, 0.0737, 0.5359], ["C", "2a", 0.2726, 0.4967, 0.3131], ["C", "2a", 0.2811, 0.9245, 0.7166], ["C", "2a", 0.3027, 0.908, 0.6071], ["C", "2a", 0.3542, 0.7512, 0.7906], ["C", "2a", 0.4029, 0.7361, 0.1778], ["H", "2a", 0.0304, 0.0833, 0.3311], ["H", "2a", 0.0405, 0.3555, 0.9684], ["H", "2a", 0.0769, 0.1248, 0.1545], ["H", "2a", 0.0886, 0.359, 0.5223], ["H", "2a", 0.1792, 0.5298, 0.2818], ["H", "2a", 0.198, 0.0456, 0.9146], ["H", "2a", 0.2447, 0.0595, 0.4633], ["H", "2a", 0.2666, 0.4995, 0.3892], ["H", "2a", 0.3059, 0.3299, 0.2905], ["H", "2a", 0.3378, 0.7702, 0.8629], ["H", "2a", 0.417, 0.7829, 0.327], ["H", "2a", 0.434, 0.6539, 0.626], ["H", "2a", 0.482, 0.4669, 0.911], ["O", "2a", 0.3943, 0.7354, 0.5636], ["N", "2a", 0.3719, 0.6938, 0.2795], ["N", "2a", 0.4407, 0.5718, 0.7606], ["N", "2a", 0.4992, 0.9268, 0.1589], ["S", "2a", 0.3296, 0.5678, 0.0766]]}}, "measured": ["Measured at an unlisted temperature: a = 9.293 Å, b = 5.161 Å, c = 12.563 Å and β = 91.31° (Bernhardt et al., Acta Crystallographica C, 2003; COD 2013616). The relaxed volume is 4.9% smaller. In the measured cell, the relaxed fractional coordinates put every atom but H within 0.12 Å of its measured place, and every H within 0.29 Å. A measured place of H is often rough, above all where it was found with X-rays, which hardly see H and put it too near the atom that it is bonded to."], "notes_on_the_results": {"notes": ["DFT reaches this structure both by itself and after a learned potential has taken the relaxation's first steps. No distortion of lower symmetry was looked for, except any that an order of spins or orbitals brings, so the crystal may be unstable against one.", "The strongest bonds, judged by their lengths, form separate C₁₃H₁₃ON₃S groups, and the shortest contact between those is H–H at 2.26 Å. Between atoms other than H it is C–N at 3.28 Å.", "No moments survive from a start with parallel spins.", "The band gap is direct, at Γ."]}, "run_times": {"relaxation_and_ground_state": ["The learned potential PET-MAD, first guess at the structure, which DFT may not use (62 atoms): 26 s on 4 vCPUs (Intel Xeon).", "r²SCAN+rVV10 single point, 2 runs (62 atoms, 16 k-points, spin-polarised): 9 to 14 s each on 16 vCPUs (AMD EPYC).", "r²SCAN+rVV10 relaxation, 4 runs (62 atoms): from 18 s (12 k-points, 11 steps) to 53 s (16 k-points, 18 steps) on 16 vCPUs, summing to 2.1 min.", "r²SCAN+rVV10 single point with band energies, 2 runs (62 atoms, 24 k-points): 23 s (bands at 20 k-points) and 51 s (bands at 55 k-points) on 16 vCPUs (Intel Xeon).", "Together these used 61 vCPU-minutes."]}}